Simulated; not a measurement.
{"subject": "Diffusion of Cl in place of Ni, with one Ni vacancy, along the (110) twin boundary of NiSi (MnP type)", "series": ["Vacancies, alone or with a guest, diffusing along the (110) twin boundary of NiSi (MnP type), in which the moving element changes", "Diffusion of Cl in place of Ni, with one Ni vacancy, along grain boundaries of NiSi (MnP type), in which the boundary changes"], "method": "Plane-wave PAW r²SCAN, at a cutoff of 480 eV, with no spin–orbit coupling, zero-point energy, tunnelling or entropy. The periodic cell has 144 sites and one defect, 8.3 Å from its images. Its size is fixed, as are the atoms at its second boundary, 12.5 Å away. The perfect crystal's cell has 96 sites, and meshes that are about as dense. A learned potential proposed the defect's forms and the hops between them, some of several atoms at once, within about 4.5 Å of the boundary. An optimiser of ours then relaxed on r²SCAN's forces the forms that might be lowest, and the forms and saddles of the lowest routes, aiming at 0.03 eV/Å, on 6 k-points and with a Gaussian smearing of 0.25 eV. Those runs had no spin. It passed by those of the host's hops that the potential, corrected by the case's DFT results, put about 0.3 eV or more under their route's top. For some lesser hop it found only a path that stays under the route's top, and no saddle. Hops in which atoms pass from site to site in a ring round the cell, or that take an antisite about half its width from the rest of the defect, were left out. Each relaxed hop was traced from end to end, in steps that move no atom by more than about 1 Å, so a short one may have no points but its ends and its top. No frequencies were calculated. Each energy is a single point on 36 k-points, with a search for lower electronic states, extrapolated from a smearing of 0.15 eV. There the program solves a few k-points and interpolates to the rest, and the search's trials take a coarser mesh. The other methods are such single points on r²SCAN's deciding structures, on 36 k-points, scaled to their own volume of NiSi: PBEsol (390 eV, lengths × 0.9978) and RPBE (390 eV, lengths × 1.0162). Lengths, charges and moments are r²SCAN's. A route is a chain of hops that carries Cl on without end, at least partly along the named direction, and its migration barrier is its highest point over that defect's lowest form. A guest and its vacancy or extra atom travel together, within about half the cell's width, so routes on which they part are left out. Of the host's atoms only Ni was sent from site to site, so forms and routes with antisites weren't sought, though any that turned up count. They could raise or lower the barrier. Each migration barrier counts from the lowest state in its own cell, so where the boundary binds the mover it can have a higher one than the crystal and still carry more.", "known_errors": "In random cases without a gap, a second search, twice as hard and on another potential, changed the easiest direction's value by 0.03 eV on average (2% of the mean value), and by over 0.1 eV in 4 of 32, and the other direction's by 0.02 eV on average (1% of the mean value), and by over 0.1 eV in 3 of 32. In tests, mostly of metals' grain boundaries, a new search in a cell of about twice the area changed the easiest direction's value by 0.15 eV on average (8% of the mean value), and by over 0.1 eV in 7 of 12, and the other direction's by 0.13 eV on average (6% of the mean value), and by over 0.1 eV in 3 of 11. One ordered boundary or interface at 0 K isn't a real one, which is more disordered and has many routes. ", "lab_check": "Too few measurements could be compared to pass or fail our migration barriers in conducting compounds. The mean error of r²SCAN was 1.56 eV for 3 loosely measured activation energies of guests in films of TiN (205% of their size, with all of ours too high). Such measurements disagree widely, and a film may have open gaps between its grains.", "clean_boundary": {"method": "r²SCAN", "crystal": "MnP type", "disorientation_deg": 66.63, "energy_J_m2": 0.647, "excess_volume_A": -0.05, "work_of_separation_J_m2": 3.24, "roomiest_hole_radius_A": 1.94, "roomiest_hole_radius_in_the_bulk_A": 1.93, "repeat_in_coincidence_cells": 1, "found_by": "A search of 999 trials on interatomic potentials, ranked by the learned PET-MAD, varied the grains' slide, the boundary's number of atoms and its repeat, at the crystal's composition. r²SCAN relaxed the lowest candidates, and this is the lowest of those that ended soundly, or the simplest that ties with it."}, "doubts": ["Some of these results are doubtful; see the notes after them."], "in_the_perfect_crystal": [{"defect": "Cl in place of Ni, with one Ni vacancy", "searched": {"PET-MAD": {"starts": 44, "forms": 30, "paths": 182}, "r²SCAN": {"forms": 6, "paths": 4, "further_tops_looked_at": 3}}, "forms": [{"form": "A", "Cl": {"neighbours_A": {"Ni": [2.28, 2.29, 2.37]}, "next_atom_beyond_those_A": 2.9, "Voronoi_volume_A3": 16.4, "from_the_nearest_Ni_site_A": 1.66, "Bader_charge_e": -0.57}, "antisites": ["Cl on Si, 2.3 Å from the empty site", "Si on Ni, 4.2 Å from the empty site"], "element_of_the_empty_site": "Ni", "emptiest_Ni_site_before_it_was_emptied": {"neighbours_A": {"Si": [2.26, 2.31, 2.31, 2.36, 2.39, 2.39], "Ni": [2.64, 2.64, 2.69, 2.69]}, "next_atom_beyond_those_A": 3.34, "Voronoi_volume_A3": 11.5}, "nearest_atom_to_that_site_now_A": 0.23, "Cl_to_that_A": 2.73, "host_atoms_well_off_their_sites": 1, "over_the_lowest_form_eV": {"r²SCAN": 0.0}}, {"form": "B", "Cl": {"neighbours_A": {"Si": [2.24, 2.24, 2.38]}, "next_atom_beyond_those_A": 3.05, "Voronoi_volume_A3": 17.1, "from_the_nearest_Ni_site_A": 1.22, "Bader_charge_e": -0.98}, "emptiest_Ni_site_before_it_was_emptied": {"neighbours_A": {"Si": [2.26, 2.31, 2.31, 2.36, 2.39, 2.39], "Ni": [2.64, 2.64, 2.69, 2.69]}, "next_atom_beyond_those_A": 3.34, "Voronoi_volume_A3": 11.5}, "nearest_atom_to_that_site_now_A": 1.42, "Cl_to_that_A": 1.42, "over_the_lowest_form_eV": {"r²SCAN": 0.01}}, {"form": "C", "Cl": {"neighbours_A": {"Ni": [2.15], "Si": [2.31, 2.31]}, "next_atom_beyond_those_A": 2.8, "Voronoi_volume_A3": 15.4, "from_the_nearest_Ni_site_A": 0.74, "Bader_charge_e": -0.87}, "emptiest_Ni_site_before_it_was_emptied": {"neighbours_A": {"Si": [2.26, 2.31, 2.31, 2.36, 2.39, 2.39], "Ni": [2.64, 2.64, 2.69, 2.69]}, "next_atom_beyond_those_A": 3.34, "Voronoi_volume_A3": 11.5}, "nearest_atom_to_that_site_now_A": 2.02, "Cl_to_that_A": 3.34, "host_atoms_well_off_their_sites": 1, "over_the_lowest_form_eV": {"r²SCAN": 1.66}}, {"form": "D", "Cl": {"neighbours_A": {"Si": [2.17, 2.28, 2.6, 2.79], "Ni": [2.3]}, "next_atom_beyond_those_A": 3.24, "Voronoi_volume_A3": 16.2, "from_the_nearest_Ni_site_A": 1.59, "Bader_charge_e": -0.91}, "emptiest_Ni_site_before_it_was_emptied": {"neighbours_A": {"Si": [2.26, 2.31, 2.31, 2.36, 2.39, 2.39], "Ni": [2.64, 2.64, 2.69, 2.69]}, "next_atom_beyond_those_A": 3.34, "Voronoi_volume_A3": 11.5}, "nearest_atom_to_that_site_now_A": 1.88, "Cl_to_that_A": 1.89, "host_atoms_well_off_their_sites": 1, "over_the_lowest_form_eV": {"r²SCAN": 1.99}}], "main_hops": [{"hop": 1, "between_forms": ["D", "one that isn't listed"], "atoms_that_move_A": [["Ni", 2.01]], "Ni_at_the_top": {"neighbours_A": {"Cl": [2.14], "Si": [2.19, 2.28, 2.38, 2.42], "Ni": [2.36, 2.56]}, "next_atom_beyond_those_A": 2.91, "Voronoi_volume_A3": 12.0, "Bader_charge_e": -0.22}, "top_over_the_lowest_form_eV": {"r²SCAN": 2.26}}, {"hop": 2, "between_forms": ["C", "D"], "atoms_that_move_A": [["Ni", 2.13], ["Cl", 1.78], ["Si", 0.85]], "Cl_at_the_top": {"neighbours_A": {"Ni": [2.13], "Si": [2.16, 2.37, 2.54]}, "next_atom_beyond_those_A": 2.96, "Voronoi_volume_A3": 15.1, "Bader_charge_e": -0.88}, "top_over_its_two_ends_eV": {"r²SCAN": [0.66, 0.33]}, "top_over_the_lowest_form_eV": {"r²SCAN": 2.32}}], "lowest_route_in_any_direction": {"hops_in_a_repeat": 16, "repeat_A": 3.34, "highest_hop": 2, "migration_barrier_eV": {"r²SCAN": 2.32, "PBEsol": 2.17, "RPBE": 2.01}}}], "at_the_boundary": [{"defect": "Cl in place of Ni, with one Ni vacancy", "searched": {"PET-MAD": {"starts": 148, "forms": 255, "paths": 699}, "r²SCAN": {"forms": 45, "paths": 38, "further_tops_looked_at": 31}}, "forms": [{"form": "A", "Cl": {"height_A": 1.97, "neighbours_A": {"Ni": [2.31, 2.33, 2.34]}, "next_atom_beyond_those_A": 2.85, "Voronoi_volume_A3": 16.6, "from_the_nearest_Ni_site_A": 1.68, "Bader_charge_e": -0.57}, "antisites": ["Cl on Si, 2.3 Å from the empty site", "Si on Ni, 4.1 Å from the empty site"], "element_of_the_empty_site": "Ni", "emptiest_Ni_site_before_it_was_emptied": {"height_A": 1.3, "neighbours_A": {"Si": [2.31, 2.31, 2.33, 2.34, 2.43, 2.64], "Ni": [2.6, 2.65, 2.67, 2.76, 2.77]}, "next_atom_beyond_those_A": 3.21, "Voronoi_volume_A3": 11.8}, "nearest_atom_to_that_site_now_A": 0.28, "Cl_to_that_A": 2.78, "host_atoms_well_off_their_sites": 1, "over_the_lowest_form_eV": {"r²SCAN": 0.0}}, {"form": "B", "Cl": {"height_A": 1.73, "neighbours_A": {"Si": [2.18, 2.28], "Ni": [2.19]}, "next_atom_beyond_those_A": 2.92, "Voronoi_volume_A3": 16.1, "from_the_nearest_Ni_site_A": 0.78, "Bader_charge_e": -0.89}, "antisites": ["Si on Ni, 2.3 Å from the empty site"], "atoms_between_sites": ["Cl", "Si", "Si"], "element_of_the_empty_site": "Si", "emptiest_Ni_site_before_it_was_emptied": {"height_A": 1.3, "neighbours_A": {"Si": [2.31, 2.31, 2.33, 2.34, 2.43, 2.64], "Ni": [2.6, 2.65, 2.67, 2.76, 2.77]}, "next_atom_beyond_those_A": 3.21, "Voronoi_volume_A3": 11.8}, "nearest_atom_to_that_site_now_A": 0.69, "Cl_to_that_A": 3.64, "host_atoms_well_off_their_sites": 2, "over_the_lowest_form_eV": {"r²SCAN": 0.41}}, {"form": "C", "Cl": {"height_A": 1.57, "neighbours_A": {"Si": [2.18, 2.32], "Ni": [2.33]}, "next_atom_beyond_those_A": 2.88, "Voronoi_volume_A3": 15.9, "from_the_nearest_Ni_site_A": 1.31, "Bader_charge_e": -0.87}, "emptiest_Ni_site_before_it_was_emptied": {"height_A": 2.73, "neighbours_A": {"Si": [2.25, 2.29, 2.31, 2.36, 2.39, 2.44], "Ni": [2.66, 2.68, 2.68, 2.76]}, "next_atom_beyond_those_A": 3.25, "Voronoi_volume_A3": 11.6}, "nearest_atom_to_that_site_now_A": 1.92, "Cl_to_that_A": 2.75, "host_atoms_well_off_their_sites": 1, "over_the_lowest_form_eV": {"r²SCAN": 0.86}}, {"form": "D", "Cl": {"height_A": 0.92, "neighbours_A": {"Ni": [2.18, 2.26, 2.35]}, "next_atom_beyond_those_A": 2.73, "Voronoi_volume_A3": 15.3, "from_the_nearest_Ni_site_A": 1.88, "Bader_charge_e": -0.59}, "antisites": ["Cl on Si, 2.4 Å from the empty site", "Si on Ni, 3.8 Å from the empty site"], "element_of_the_empty_site": "Ni", "emptiest_Ni_site_before_it_was_emptied": {"height_A": 0.01, "neighbours_A": {"Si": [2.28, 2.29, 2.3, 2.33, 2.35, 2.4], "Ni": [2.6, 2.62, 2.66, 2.77]}, "next_atom_beyond_those_A": 3.25, "Voronoi_volume_A3": 11.2}, "nearest_atom_to_that_site_now_A": 0.11, "Cl_to_that_A": 2.69, "host_atoms_well_off_their_sites": 1, "over_the_lowest_form_eV": {"r²SCAN": 1.02}}, {"form": "E", "Cl": {"height_A": 0.25, "neighbours_A": {"Si": [2.11], "Ni": [2.21, 2.23]}, "next_atom_beyond_those_A": 2.75, "Voronoi_volume_A3": 15.1, "from_the_nearest_Ni_site_A": 1.23, "Bader_charge_e": -0.84}, "emptiest_Ni_site_before_it_was_emptied": {"height_A": 1.3, "neighbours_A": {"Si": [2.31, 2.31, 2.33, 2.34, 2.43, 2.64], "Ni": [2.6, 2.65, 2.67, 2.76, 2.77]}, "next_atom_beyond_those_A": 3.21, "Voronoi_volume_A3": 11.8}, "nearest_atom_to_that_site_now_A": 0.83, "Cl_to_that_A": 4.04, "host_atoms_well_off_their_sites": 1, "over_the_lowest_form_eV": {"r²SCAN": 1.04}}, {"form": "F", "Cl": {"height_A": 2.29, "neighbours_A": {"Si": [2.2, 2.39, 2.61], "Ni": [2.24]}, "next_atom_beyond_those_A": 2.93, "Voronoi_volume_A3": 15.9, "from_the_nearest_Ni_site_A": 1.43, "Bader_charge_e": -0.85}, "emptiest_Ni_site_before_it_was_emptied": {"height_A": 1.3, "neighbours_A": {"Si": [2.31, 2.31, 2.33, 2.34, 2.43, 2.64], "Ni": [2.6, 2.65, 2.67, 2.76, 2.77]}, "next_atom_beyond_those_A": 3.21, "Voronoi_volume_A3": 11.8}, "nearest_atom_to_that_site_now_A": 2.08, "Cl_to_that_A": 2.81, "host_atoms_well_off_their_sites": 1, "over_the_lowest_form_eV": {"r²SCAN": 1.58}}, {"form": "G", "Cl": {"height_A": 0.11, "neighbours_A": {"Si": [2.18], "Ni": [2.18, 2.28]}, "next_atom_beyond_those_A": 2.75, "Voronoi_volume_A3": 16.0, "from_the_nearest_Ni_site_A": 1.42, "Bader_charge_e": -0.78}, "emptiest_Ni_site_before_it_was_emptied": {"height_A": 1.3, "neighbours_A": {"Si": [2.31, 2.31, 2.33, 2.34, 2.43, 2.64], "Ni": [2.6, 2.65, 2.67, 2.76, 2.77]}, "next_atom_beyond_those_A": 3.21, "Voronoi_volume_A3": 11.8}, "nearest_atom_to_that_site_now_A": 0.81, "Cl_to_that_A": 4.17, "host_atoms_well_off_their_sites": 2, "over_the_lowest_form_eV": {"r²SCAN": 1.98}}], "main_hops": [{"hop": 1, "between_forms": ["C", "F"], "atoms_that_move_A": [["Si", 1.92], ["Cl", 1.54]], "Cl_at_the_top": {"height_A": 1.79, "neighbours_A": {"Si": [2.14, 2.21]}, "next_atom_beyond_those_A": 2.87, "Voronoi_volume_A3": 17.2, "Bader_charge_e": -0.94}, "top_over_its_two_ends_eV": {"r²SCAN": [1.33, 0.61]}, "top_over_the_lowest_form_eV": {"r²SCAN": 2.19}}, {"hop": 2, "between_forms": ["one that isn't listed", "one that isn't listed"], "atoms_that_move_A": [["Ni", 2.43], ["Si", 2.39], ["Cl", 1.54]], "Cl_at_the_top": {"height_A": 1.66, "neighbours_A": {"Ni": [2.15], "Si": [2.29, 2.42]}, "next_atom_beyond_those_A": 2.7, "Voronoi_volume_A3": 15.3, "Bader_charge_e": -0.8}, "top_over_the_lowest_form_eV": {"r²SCAN": 2.23}}, {"hop": 3, "between_forms": ["D", "B"], "atoms_that_move_A": [["Ni", 2.71], ["Si", 2.29], ["Cl", 1.86], ["Si", 0.87], ["Si", 0.82]], "Cl_at_the_top": {"height_A": 1.15, "neighbours_A": {"Si": [2.07], "Ni": [2.15]}, "next_atom_beyond_those_A": 2.58, "Voronoi_volume_A3": 15.4, "Bader_charge_e": -0.86}, "top_over_its_two_ends_eV": {"r²SCAN": [1.26, 1.86]}, "top_over_the_lowest_form_eV": {"r²SCAN": 2.28}}, {"hop": 4, "between_forms": ["one that isn't listed", "G"], "atoms_that_move_A": [["Ni", 2.03]], "Ni_at_the_top": {"height_A": 1.77, "neighbours_A": {"Cl": [2.13], "Si": [2.18, 2.31, 2.36, 2.38], "Ni": [2.37, 2.55]}, "next_atom_beyond_those_A": 2.87, "Voronoi_volume_A3": 11.8, "Bader_charge_e": -0.23}, "top_over_the_lowest_form_eV": {"r²SCAN": 2.35}}, {"hop": 5, "between_forms": ["G", "E"], "atoms_that_move_A": [["Ni", 2.27]], "Ni_at_the_top": {"height_A": 1.4, "neighbours_A": {"Si": [2.13, 2.32, 2.33, 2.45], "Cl": [2.13], "Ni": [2.4, 2.58]}, "next_atom_beyond_those_A": 2.92, "Voronoi_volume_A3": 12.1, "Bader_charge_e": -0.3}, "top_over_its_two_ends_eV": {"r²SCAN": [0.43, 1.37]}, "top_over_the_lowest_form_eV": {"r²SCAN": 2.41}}], "lowest_route_along_[001]": {"hops_in_a_repeat": 21, "repeat_A": {"[001]": 5.57, "[1-10]": 0.0}, "highest_hop": 3, "migration_barrier_eV": {"r²SCAN": 2.28, "PBEsol": 2.09, "RPBE": 1.97}}, "lowest_route_along_[1-10]": {"hops_in_a_repeat": 40, "repeat_A": {"[001]": 5.57, "[1-10]": 6.11}, "highest_hop": 5, "migration_barrier_eV": {"r²SCAN": 2.41, "PBEsol": 2.09, "RPBE": 2.04}}}], "result": {"in the perfect crystal": {"migration_barrier_eV": {"r²SCAN": 2.32, "PBEsol": 2.17, "RPBE": 2.01}}, "along [001]": {"migration_barrier_eV": {"r²SCAN": 2.28, "PBEsol": 2.09, "RPBE": 1.97}}, "along [1-10]": {"migration_barrier_eV": {"r²SCAN": 2.41, "PBEsol": 2.09, "RPBE": 2.04}}, "segregation_energy_eV_negative_if_bound": {"r²SCAN": -1.13, "PBEsol": -0.92, "RPBE": -0.98}, "easiest_top_over_the_lowest_state_in_the_perfect_crystal_eV": {"r²SCAN": 1.15, "PBEsol": 1.17, "RPBE": 0.98}, "easiest_direction_less_the_perfect_crystal_eV": {"r²SCAN": -0.04, "PBEsol": -0.08, "RPBE": -0.04}, "agreement": "In PBEsol the migration barrier is lower along the boundary. In r²SCAN and RPBE the difference is within 0.05 eV of zero. They span 0.04 eV, or 50% of the largest.", "with_the_segregation_energy_counted": {"about": "That difference plus the segregation energy is the change in the activation energy of the flux that this defect carries, while it's dilute and in equilibrium with the perfect crystal. A strongly bound one soon fills its sites, and then gains less. Another defect may carry more.", "easiest_direction_less_the_perfect_crystal_eV": {"r²SCAN": -1.17, "PBEsol": -0.99, "RPBE": -1.03}, "agreement": "The methods agree on the sign. In r²SCAN, PBEsol and RPBE that flux has a lower activation energy along the boundary. They span 0.18 eV, or 15% of the largest."}, "log10_rates": {"about": "The common logarithm of (kT/h) exp(−E/kT), per second, with that migration barrier as E. The prefactor is assumed, and entropies and correlation are left out, so it may be off by a few powers of ten. It's for a defect that is already there.", "at_100_C": {"easiest direction": {"r²SCAN": -17.9, "PBEsol": -15.3, "RPBE": -13.7, "spread": 4.2}, "perfect crystal": {"r²SCAN": -18.4, "PBEsol": -16.4, "RPBE": -14.3, "spread": 4.1}}, "at_400_C": {"easiest direction": {"r²SCAN": -3.9, "PBEsol": -2.5, "RPBE": -1.6, "spread": 2.3}, "perfect crystal": {"r²SCAN": -4.2, "PBEsol": -3.1, "RPBE": -1.9, "spread": 2.3}}}}, "structures": {"of": "Cl in place of Ni, with one Ni vacancy, at the boundary, relaxed in r²SCAN", "cell_A": [[5.5689, 6.1081, 0.0], [-5.5689, 6.1081, 0.0], [0.0, 0.0, 25.0817]], "boundary_at_z_A": 12.54, "symbols": "Si Si Si Si Si Si Si Si Si Si Si Si Ni Ni Ni Ni Ni Ni Ni Ni Ni Ni Ni Ni Si Si Si Si Si Si Si Si Si Si Si Si Si Si Si Si Si Si Si Si Si Si Si Si Si Si Si Si Si Si Si Si Si Si Si Si Si Si Si Si Si Si Si Si Si Si Si Si Si Si Si Si Si Si Si Si Si Si Si Si Ni Ni Ni Ni Ni Ni Ni Ni Ni Ni Ni Ni Ni Ni Ni Ni Ni Ni Ni Ni Ni Ni Ni Ni Ni Ni Ni Ni Ni Ni Ni Ni Ni Ni Ni Ni Ni Ni Ni Ni Ni Ni Ni Ni Ni Ni Ni Ni Ni Ni Ni Ni Ni Ni Ni Ni Ni Ni Cl", "lowest_form_A": [[4.61, 3.31, 0.41], [3.81, 0.9, 0.97], [0.95, 5.47, 1.93], [3.74, 2.42, 23.15], [1.02, 3.96, 24.11], [1.82, 0.26, 24.67], [4.61, 9.42, 0.41], [3.81, 7.01, 0.97], [0.95, 11.58, 1.93], [3.74, 8.52, 23.15], [1.02, 10.06, 24.11], [1.82, 6.37, 24.67], [5.26, 5.53, 0.01], [3.11, 4.83, 1.3], [0.39, 1.62, 1.34], [3.17, 4.68, 23.75], [0.33, 1.78, 23.78], [2.47, 2.48, 25.08], [5.26, 11.64, 0.01], [3.11, 10.94, 1.3], [0.39, 7.73, 1.34], [3.17, 10.78, 23.75], [0.33, 7.89, 23.78], [2.47, 8.59, 25.08], [1.89, 3.08, 2.24], [4.66, 1.54, 3.26], [3.71, 5.17, 3.62], [0.93, 3.67, 4.65], [1.84, 1.25, 5.09], [4.6, 5.84, 6.04], [3.67, 3.36, 6.44], [0.92, 1.8, 7.44], [1.87, 5.49, 7.89], [4.62, 3.96, 8.75], [3.73, 1.53, 9.25], [0.94, 6.06, 10.29], [1.87, 3.7, 10.59], [4.17, 1.86, 11.56], [3.73, 5.94, 12.22], [0.97, 2.85, 12.98], [1.78, 5.22, 13.55], [4.67, 0.67, 14.5], [3.71, 3.06, 14.78], [0.92, 4.59, 15.84], [1.88, 0.96, 16.19], [4.64, 2.46, 17.22], [3.72, 4.89, 17.65], [0.94, 0.32, 18.63], [1.87, 2.76, 19.01], [4.65, 4.29, 20.0], [3.74, 0.62, 20.44], [0.94, 2.12, 21.45], [1.88, 4.59, 21.82], [4.68, 0.03, 22.85], [1.89, 9.19, 2.23], [4.66, 7.65, 3.27], [3.72, 11.28, 3.62], [0.94, 9.77, 4.62], [1.83, 7.36, 5.08], [4.66, 11.91, 6.07], [3.68, 9.48, 6.47], [0.88, 7.96, 7.45], [1.84, 11.6, 7.79], [4.59, 10.14, 8.9], [3.69, 7.63, 9.23], [-0.47, 10.2, 11.29], [1.85, 9.72, 10.63], [4.55, 8.28, 11.55], [3.81, 11.86, 12.25], [0.98, 8.87, 13.0], [1.8, 11.35, 13.57], [4.63, 6.76, 14.54], [3.69, 9.15, 14.8], [0.93, 10.71, 15.83], [1.86, 7.06, 16.22], [4.64, 8.57, 17.22], [3.72, 10.99, 17.66], [0.93, 6.42, 18.64], [1.87, 8.87, 19.02], [4.65, 10.4, 20.0], [3.74, 6.72, 20.44], [0.94, 8.23, 21.46], [1.88, 10.7, 21.81], [4.68, 6.14, 22.85], [5.21, 3.77, 2.72], [2.45, 0.79, 2.87], [0.34, 5.93, 4.15], [3.11, 2.95, 4.2], [5.21, 1.98, 5.51], [2.43, 5.1, 5.56], [0.33, 4.09, 6.97], [3.13, 1.09, 6.98], [5.24, 0.1, 8.34], [2.44, 3.22, 8.4], [0.27, 2.36, 9.6], [3.24, 5.4, 9.84], [2.53, 1.33, 13.8], [3.11, 3.64, 12.52], [0.29, 0.63, 12.68], [5.2, 4.52, 13.83], [0.36, 2.37, 15.3], [3.12, 5.33, 15.44], [5.24, 0.2, 16.73], [2.46, 3.18, 16.74], [0.35, 4.16, 18.09], [3.14, 1.04, 18.14], [5.24, 2.04, 19.51], [2.45, 5.03, 19.56], [0.35, 6.0, 20.9], [3.14, 2.87, 20.92], [5.24, 3.85, 22.22], [2.44, 0.71, 22.35], [5.22, 9.87, 2.73], [2.45, 6.91, 2.86], [0.34, 12.04, 4.16], [3.12, 9.06, 4.19], [5.21, 8.09, 5.53], [2.45, 11.2, 5.54], [0.33, 10.22, 6.87], [3.07, 7.22, 6.99], [5.18, 6.2, 8.23], [2.39, 9.38, 8.39], [0.3, 8.34, 9.71], [3.06, 11.49, 9.79], [2.4, 7.55, 11.21], [5.29, 10.42, 11.26], [3.1, 9.72, 12.56], [0.35, 6.7, 12.52], [2.48, 7.38, 13.89], [5.19, 10.62, 13.9], [0.37, 8.49, 15.31], [3.15, 11.46, 15.44], [5.24, 6.31, 16.73], [2.45, 9.29, 16.76], [0.35, 10.27, 18.09], [3.13, 7.15, 18.15], [5.24, 8.15, 19.51], [2.45, 11.14, 19.56], [0.35, 12.11, 20.89], [3.14, 8.98, 20.92], [5.24, 9.96, 22.22], [2.44, 6.82, 22.35], [6.77, 6.55, 10.57]], "top_of_the_easiest_route_A": [[4.61, 3.31, 0.41], [3.81, 0.9, 0.97], [0.95, 5.47, 1.93], [3.74, 2.42, 23.15], [1.02, 3.96, 24.11], [1.82, 0.26, 24.67], [4.61, 9.42, 0.41], [3.81, 7.01, 0.97], [0.95, 11.58, 1.93], [3.74, 8.52, 23.15], [1.02, 10.06, 24.11], [1.82, 6.37, 24.67], [5.26, 5.53, 0.01], [3.11, 4.83, 1.3], [0.39, 1.62, 1.34], [3.17, 4.68, 23.75], [0.33, 1.78, 23.78], [2.47, 2.48, 25.08], [5.26, 11.64, 0.01], [3.11, 10.94, 1.3], [0.39, 7.73, 1.34], [3.17, 10.78, 23.75], [0.33, 7.89, 23.78], [2.47, 8.59, 25.08], [1.88, 3.1, 2.22], [4.63, 1.59, 3.25], [3.74, 5.24, 3.59], [0.98, 3.77, 4.58], [1.84, 1.35, 5.07], [4.63, 5.97, 6.03], [3.71, 3.56, 6.43], [0.94, 2.07, 7.43], [1.76, 5.76, 7.72], [4.61, 4.29, 8.81], [3.72, 1.84, 9.22], [0.89, 6.55, 10.17], [1.94, 3.98, 10.67], [4.78, 2.32, 11.52], [4.84, 8.82, 11.66], [1.07, 2.54, 13.1], [1.73, 5.1, 13.42], [4.69, 0.51, 14.5], [3.67, 2.83, 14.87], [0.86, 4.44, 15.79], [1.88, 0.81, 16.21], [4.58, 2.33, 17.29], [3.68, 4.79, 17.63], [0.9, 0.22, 18.64], [1.85, 2.67, 19.04], [4.64, 4.23, 20.0], [3.71, 0.54, 20.46], [0.92, 2.07, 21.46], [1.89, 4.56, 21.82], [4.68, 0.02, 22.86], [1.87, 9.21, 2.22], [4.65, 7.69, 3.25], [3.71, 11.34, 3.61], [0.96, 9.88, 4.6], [1.81, 7.47, 5.03], [4.59, 12.1, 6.01], [3.78, 9.65, 6.35], [0.93, 8.17, 7.36], [1.81, 11.86, 7.84], [4.69, 10.39, 8.74], [3.78, 8.0, 9.06], [0.97, 12.37, 10.29], [2.38, 9.58, 10.39], [4.77, 5.56, 12.49], [3.67, 12.15, 12.11], [1.02, 8.68, 13.21], [1.68, 11.3, 13.53], [4.58, 6.66, 14.52], [3.67, 9.04, 14.74], [0.98, 10.58, 15.89], [1.86, 6.87, 16.31], [4.65, 8.44, 17.23], [3.71, 10.88, 17.64], [0.91, 6.34, 18.67], [1.86, 8.78, 19.03], [4.64, 10.34, 20.0], [3.72, 6.66, 20.46], [0.93, 8.18, 21.47], [1.89, 10.67, 21.81], [4.68, 6.12, 22.85], [5.21, 3.79, 2.71], [2.44, 0.84, 2.85], [0.33, 6.01, 4.13], [3.14, 3.03, 4.18], [5.21, 2.12, 5.47], [2.44, 5.24, 5.49], [0.36, 4.3, 6.79], [3.12, 1.31, 6.96], [5.18, 0.4, 8.23], [2.42, 3.5, 8.34], [0.37, 2.54, 9.7], [2.52, 1.67, 11.14], [3.17, 3.6, 12.63], [0.64, -1.88, 11.63], [2.51, 1.11, 13.91], [5.24, 4.21, 14.11], [0.35, 2.2, 15.32], [3.08, 5.14, 15.37], [5.23, 0.07, 16.74], [2.4, 3.06, 16.78], [0.34, 4.07, 18.1], [3.1, 0.93, 18.18], [5.22, 1.96, 19.55], [2.45, 4.94, 19.57], [0.34, 5.94, 20.91], [3.12, 2.82, 20.93], [5.25, 3.82, 22.22], [2.44, 0.69, 22.37], [5.2, 9.91, 2.71], [2.44, 6.94, 2.85], [0.35, 12.12, 4.15], [3.13, 9.13, 4.16], [5.24, 8.2, 5.47], [2.43, 11.32, 5.55], [0.34, 10.4, 6.86], [3.14, 7.41, 6.89], [5.24, 6.47, 8.32], [2.46, 9.65, 8.15], [0.35, 8.74, 9.56], [3.14, 11.78, 9.69], [3.01, 5.75, 9.49], [5.23, 10.9, 10.91], [3.05, 9.83, 12.53], [0.29, 6.6, 12.55], [2.38, 7.26, 14.14], [5.17, 10.48, 13.82], [0.34, 8.32, 15.47], [3.15, 11.28, 15.4], [5.23, 6.17, 16.72], [2.48, 9.14, 16.77], [0.33, 10.15, 18.09], [3.14, 7.05, 18.19], [5.23, 8.07, 19.53], [2.44, 11.04, 19.55], [0.34, 12.06, 20.9], [3.13, 8.93, 20.93], [5.24, 9.93, 22.22], [2.44, 6.79, 22.37], [3.42, 6.68, 11.39]]}, "notes_on_the_results": {"doubts": ["For Cl in place of Ni, with one Ni vacancy, at the boundary: in this narrow cell it can travel through its periodic image, by a closed row of displaced atoms or by leaving a part of itself behind, which is no lone defect's route. Such forms, and the hops whose proposed paths do so, were set aside. ", "For Cl in place of Ni, with one Ni vacancy, at the boundary: at its highest point along [001] the two sides have sheared by 0.4 Å, which one defect couldn't do to a wide boundary, so that barrier may depend on the cell's width.", "For Cl in place of Ni, with one Ni vacancy, at the boundary: its lowest form has an atom on another element's site, and might come apart. Such forms weren't sought systematically, so other cells may have one that was missed. In r²SCAN, at the relaxations' settings, it lies 0.15 eV under the lowest relaxed form with none, from which its barriers would be that much lower.", "For Cl in place of Ni, with one Ni vacancy, at the boundary: its route along [001] passes a form with an atom on another element's site, and such routes weren't sought systematically.", "For Cl in place of Ni, with one Ni vacancy, at the boundary: its route along [1-10] passes a form with an atom on another element's site, and such routes weren't sought systematically.", "For Cl in place of Ni, with one Ni vacancy, at the boundary: its highest hop along [001] moves 5 atoms at once, by 8.6 Å in all, in a cell only 8.3 Å wide, so its barrier may depend on that width.", "For Cl in place of Ni, with one Ni vacancy, in the perfect crystal: its lowest form has an atom on another element's site, and might come apart. Such forms weren't sought systematically, so other cells may have one that was missed. The relaxed hops of its routes don't pass that form, so its barriers assume equilibrium between the forms, and leaving it may take more."]}, "run_times": ["search for forms and paths on the learned potential PET-MAD, 2 runs (143 atoms): 2,378 to 8,236 s each on 16 vCPUs (AMD EPYC).", "r²SCAN relaxations of forms, paths and saddles in the DFT code, 131 runs (95 to 143 atoms): 125 to 5,084 s each on 8 vCPUs (AMD EPYC, AMD EPYC 9755, Intel Xeon).", "search for forms and paths on the learned potential PET-MAD, 18 runs (95 to 143 atoms): 3 to 1,977 s each on 8 vCPUs (AMD EPYC, Intel Xeon).", "r²SCAN single point, with a search for lower electronic states, in the DFT code, 9 runs (143 atoms): 35 to 44 s each on one H100.", "r²SCAN single point, with a search for lower electronic states, in the DFT code, 3 runs (143 atoms): 473 to 828 s each on 16 vCPUs (AMD EPYC, AMD EPYC 9755).", "PBEsol stresses of the perfect crystal, for its lattice, in the DFT code (8 atoms): 54 s on 16 vCPUs (AMD EPYC).", "PBEsol single point, with a search for lower electronic states, in the DFT code, 5 runs (143 to 144 atoms): 21 to 31 s each on one H100.", "RPBE stresses of the perfect crystal, for its lattice, in the DFT code (8 atoms): 49 s on 16 vCPUs (AMD EPYC).", "RPBE single point, with a search for lower electronic states, in the DFT code, 5 runs (143 to 144 atoms): 20 to 24 s each on one H100.", "r²SCAN single point, with a search for lower electronic states, in the DFT code (144 atoms): 32 s on one H200.", "r²SCAN single point, with a search for lower electronic states, in the DFT code, 7 runs (95 to 96 atoms): 413 to 1,262 s each on 8 vCPUs (AMD EPYC, Intel Xeon).", "PBEsol single point, with a search for lower electronic states, in the DFT code, 4 runs (95 to 96 atoms): 218 to 574 s each on 8 vCPUs (AMD EPYC, Intel Xeon).", "RPBE single point, with a search for lower electronic states, in the DFT code, 4 runs (95 to 96 atoms): 236 to 601 s each on 8 vCPUs (Intel Xeon)."]}